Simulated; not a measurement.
{"fragment": "cyclo[CH(SiCl2)CHCHCHCH]", "formula": "SiC5H5Cl2", "face": "tetragonal MoSi₂(112)", "about": "Part of a network of reactions for the thermal atomic layer deposition of MoSi2 on itself. The slab was cut from the crystal at rev-vdW-DF2's lattice (a = 3.215, c = 7.867 Å), and is 8.3 Å thick, with its lowest 57% of atoms held and Si outermost. In rev-vdW-DF2 it had the lowest surface energy of 19 endings of 9 low-index faces that aren't polar, each in its smallest cell, at chemical potentials midway between those of the film's equilibria with its two neighbouring solids. In rev-vdW-DF2's tests of this slab with Cl, CO and an adatom, a finer k-mesh than the energies' moved an energy of adsorption by up to 0.02 eV (1.8%), a wider cell (where the site was the same) by 0.03 eV (2.3%), and more held layers by 0.09 eV (7.4%), where the percentages are of those energies' mean size. Its outer atoms shift off their symmetric places, in patterns that lie within 0.02 eV a cell of one another. The film is taken to be this form of the crystal, though it may grow in another, or be amorphous.", "method": "Plane-wave PAW DFT. rev-vdW-DF2 made the structures and vibrations, from starts that learned potentials proposed, and r²SCAN+rVV10, optB88-vdW and RPBE are single points on those structures. optB88-vdW is close kin to rev-vdW-DF2, so their agreement shows little, and RPBE has no dispersion, so it binds large fragments too weakly. A star marks what is adsorbed. Each fragment is alone in its cell on a clean face, where a film that grows is crowded and rough. Energies are electronic, with no zero-point energy unless they say so. The slab is Mo24Si60, with its lowest 48 atoms held, in a cell of 1.24 nm² by 25 Å, with a dipole correction. Its k-mesh is 2×2 shifted for structures and 3×3 for energies, which are extrapolated from a Gaussian smearing of 0.2 eV. Each energy had a search for lower electronic states. rev-vdW-DF2's also tested for a magnet, and the other methods have spin only where it found one. Free molecules and solids were relaxed in rev-vdW-DF2 too, in cells and meshes of their own, and each method has one cutoff for them and the slab. Atoms count as bonded within 1.22 times the sum of their covalent radii plus 0.1 Å, and hollows of different stacking aren't told apart. Wavenumbers are with the slab held still, so by the reduced mass the stretch of a bond to one of its atoms is too low, by up to about half where that atom is much the lighter.", "search": "The learned potential PET-MAD relaxed 112 starts, which were made by docking it at random sites. It then tried 96 changes to the lowest. Another learned potential relaxed 144 more starts. DFT relaxed 2 of the proposed structures.", "known_errors": ["Against 9 binding energies of H, O and small molecules on Ru, Rh and Ir, derived from measurements, the mean absolute error was 0.33 eV (29% of the mean size) in rev-vdW-DF2, 0.49 (43%) in r²SCAN+rVV10, 0.33 (29%) in optB88-vdW and 0.29 (25%) in RPBE. In rev-vdW-DF2, all of them were too strong. RPBE's error is mostly that of NH₃ and two alkanes, which it binds too weakly or not at all. In rev-vdW-DF2, 7 differences between them of over 0.2 eV (0.61 on average) were 25% off, and 100% had the right sign. So rev-vdW-DF2 missed our pass mark (0.2 eV and 25%, with differences under 50% off and 85% right in sign). Trends between faces are barely tested. No measured case had a halogen, a precursor or a large ligand, or was on Mo or a compound.", "A random 75 early fragments were searched again, about three times as hard and from another seed. In rev-vdW-DF2 that found a state over 0.1 eV lower (3% of a mean formation energy) in 6 of them, by at most 0.8 eV. The larger ones among them had had about 50 to 65 starts on PET-MAD, where later ones have 112."], "first_starts_that_became_something_else_on_PET-MAD": {"cyclo[CH(SiCl)CHCHCHCH]* + Cl*": 19, "cyclo[CCHCH(SiCl2)CHCH]* + H*": 2, "cyclo[CH(Si)CHCHCHCH]* + 2 Cl*": 2, "[Cl][Si]1[CH]2[CH][CH][CH][CH]21* + Cl*": 1, "others": 2}, "formation_energy_eV": {"reaction": "2 HCl(g) + SiH4(g) + 5 CH4(g) → cyclo[CH(SiCl2)CHCHCHCH]* + 10.5 H2(g)", "rev-vdW-DF2": 1.99, "r²SCAN+rVV10": 2.61, "optB88-vdW": 1.96, "RPBE": 4.62, "range": "2.66 eV, 95% of their mean size (0.65 eV without RPBE)", "signs": "agree"}, "in_rev-vdW-DF2": {"bonded": "Si to 1 Mo and 1 Si; C to 1 Si (×4)", "bonds_to_the_slab_Å": {"Si2–Mo(s)": [2.56], "Si2–Si(s)": [2.82], "C6–Si(s)": [1.96], "C8–Si(s)": [1.96], "C10–Si(s)": [2.01], "C12–Si(s)": [1.94]}, "own_bonds_Å": {"Cl1–Si2": 2.17, "Si2–Cl3": 2.12, "Si2–C4": 1.91, "C4–C6": 1.54, "C6–C8": 1.54, "C8–C10": 1.54, "C4–C12": 1.55, "C10–C12": 1.56}, "bader_charge_e": -2.47, "bader_charges_e": {"Cl1": -0.72, "Si2": 1.77, "Cl3": -0.75, "C4": -0.6, "C6": -0.58, "C8": -0.57, "C10": -0.53, "C12": -0.6}, "work_function_eV": {"clean": 4.58, "with_it": 4.5}, "d_band_centre_of_the_bonded_atoms_when_clean_eV": -0.28, "largest_move_of_a_slab_atom_Å": 1.02, "poses_and_their_eV_above_it_on_the_structures_mesh": [["Si to 1 Mo and 1 Si; C to 1 Si (×4)", 0.0], ["Si to 1 Mo and 1 Si; C to 1 Si (×2)", 0.46]], "structure_Å": "Cl1 0.00 0.00 2.47; Si2 -1.54 -1.20 1.54; Cl3 -3.27 -0.45 2.51; C4 -1.32 -2.92 2.35; H5 -1.33 -2.84 3.45; C6 -2.52 -3.73 1.82; H7 -3.35 -3.78 2.54; C8 -1.98 -5.13 1.43; H9 -2.51 -5.94 1.96; C10 -0.46 -5.17 1.71; H11 -0.23 -5.70 2.65; C12 -0.06 -3.67 1.84; H13 0.79 -3.55 2.54; Mo(s) -1.41 -1.45 -1.01; Si(s) -3.20 -2.99 0.13; Si(s) -2.41 -5.64 -0.40; Si(s) 0.31 -6.18 0.15; Si(s) 0.51 -2.93 0.14"}, "notes_on_the_results": {"doubts": ["It moves an atom of the slab by 1.02 Å, so it doesn't simply lie on the face as that was cut."]}, "run_times": ["a search for a fragment's poses with the learned potential PET-MAD (97 atoms): 680 s on 16 vCPUs (AMD EPYC).", "relaxations with a learned potential, and not DFT (97 atoms): 18 s on one shared H100.", "rev-vdW-DF2 relaxation of a slab, 3 runs (84 to 97 atoms): 23 to 664 s each on 16 vCPUs (AMD EPYC, Intel Xeon).", "rev-vdW-DF2 single point on a slab, with a search for lower electronic states, 3 runs (84 to 97 atoms): 16 to 186 s each on 16 vCPUs (AMD EPYC).", "r²SCAN+rVV10 single point on a slab, with a search for lower electronic states, 2 runs (84 to 97 atoms): 92 to 297 s each on 16 vCPUs (AMD EPYC, Intel Xeon).", "optB88-vdW single point on a slab, with a search for lower electronic states, 2 runs (84 to 97 atoms): 29 to 113 s each on 16 vCPUs (AMD EPYC, Intel Xeon).", "RPBE single point on a slab, with a search for lower electronic states, 2 runs (84 to 97 atoms): 41 s each on 16 vCPUs (AMD EPYC, Intel Xeon).", "rev-vdW-DF2 force constants of an adsorbate by finite differences in the DFT code, 3 runs (97 atoms): 479 to 1,282 s each on 16 vCPUs (Intel Xeon)."]}